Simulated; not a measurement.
{"formula": "Y4Al3Sn", "space_group": "Pmm2", "property": "relaxed structure and formation energy", "method": {"name": "r²SCAN", "program": "dft", "known_error": "On alloys and other crystals with few anions or none in our tests, it missed measured formation enthalpies by 0.05 eV per atom and volumes by 1.5% on average. Its competing phases and elements may have used any of our builds. Put on one zero, their energies agreed within 0.13 meV per atom in nine of ten, but about one magnetic run in fifty ended in another state."}, "notes": ["A learned potential took the relaxation's first steps, and DFT finished it. No distortion of lower symmetry was looked for, except any that an order of spins or orbitals brings, so the crystal may be unstable against one.", "The values with spin–orbit coupling rest on a further run, with no atom moved and the spins started along c. All the others leave it out.", "The hull is built from a list of measured and predicted phases of these elements, in the same method. Most of those were relaxed by a learned potential and then loosely by DFT, which in a few left the potential's cell as it was.", "In our tests the cohesive energies of 22 transition metals missed by 0.4 eV per atom on average, and a compound carries its elements' errors in proportion.", "The states at the Fermi level are averaged over about 0.1 eV.", "A label such as Y1 counts that element's sites, in the structure's order.", "The formation energy is relative to hcp Y (ferromagnetic in r²SCAN, unlike the real metal; the moments lower that metal by about 40 meV per Y atom), fcc Al and grey Sn.", "Our list of phases has no other structure of this formula, so none was compared.", "r²SCAN puts grey tin, the reference for Sn, about 0.1 eV per atom too far below white tin, the metal (against the real difference in Mehl et al., arXiv:2010.07168). So a metal's formation energy can be about 0.1 eV too high for each Sn atom, as our fit to measured intermetallics also finds, with a wide scatter. That changes its energy above the hull only where elemental Sn is a competing phase."], "caution": "Some of these results are doubtful; see the notes after them.", "structure": {"cell": {"a": 4.188, "b": 4.442, "c": 11.177}, "sites": [["Y", "1a", 0, 0, 0], ["Y", "1b", 0, 0.5, 0.496], ["Y", "1c", 0.5, 0, 0.7128], ["Y", "1d", 0.5, 0.5, 0.2229], ["Al", "1a", 0, 0, 0.2839], ["Al", "1b", 0, 0.5, 0.7769], ["Al", "1c", 0.5, 0, 0.4286], ["Sn", "1d", 0.5, 0.5, 0.9356]], "relaxed_in": "r²SCAN", "before_relaxation": {"source": "a calculated one from the Alexandria database", "space_group": "Pmm2", "cell": {"a": 4.18, "b": 4.455, "c": 11.175}, "sites": [["Y", "1a", 0, 0, 0], ["Y", "1b", 0, 0.5, 0.4962], ["Y", "1c", 0.5, 0, 0.7135], ["Y", "1d", 0.5, 0.5, 0.2232], ["Al", "1a", 0, 0, 0.2825], ["Al", "1b", 0, 0.5, 0.7751], ["Al", "1c", 0.5, 0, 0.4306], ["Sn", "1d", 0.5, 0.5, 0.937]]}}, "values": {"formation_energy_eV_per_atom": -0.59, "energy_above_hull_meV_per_atom": 43, "cohesive_energy_eV_per_atom": 4.41, "band_gap_eV": 0.0, "states_at_fermi_level_per_eV_per_atom": 0.57, "unenhanced_sommerfeld_coefficient_mJ_per_K2_per_mol_of_atoms": 1.33, "density_g_per_cm3": 4.43, "volume_Å3_per_atom": 25.99, "magnetic_order": "ferromagnetic", "kind_of_order_is_decided_in_this_method": false, "net_moment_μB_per_formula_unit": 1.17, "formation_energy_with_spin_orbit_eV_per_atom": -0.591, "band_gap_with_spin_orbit_eV": 0.0, "states_at_fermi_level_with_spin_orbit_per_eV_per_atom": 0.58, "dimensions_of_bonding": 3, "is_polar": true, "nearest_neighbours_Å": {"Al–Al": 2.65, "Al–Sn": 2.74, "Y–Al": 3.13, "Y–Sn": 3.14}, "neighbours": {"Y1": "4 Sn at 3.14 Å, 3 Al (1 at 3.17 and 2 at 3.34 Å) and 6 Y (2 at 3.83 and 4 at 3.94 Å)", "Y2": "7 Al (5 at 3.14 and 2 at 3.25 Å) and 6 Y (2 at 3.70 and 4 at 3.90 Å)", "Y3": "5 Al (4 at 3.14 and 1 at 3.18 Å), 2 Sn at 3.34 Å and 6 Y (2 at 3.83 and 4 at 3.90 Å)", "Y4": "6 Al (4 at 3.13 and 2 at 3.20 Å), 1 Sn at 3.21 Å and 6 Y (2 at 3.70 and 4 at 3.94 Å)", "Al1 and Al3": "2 Al at 2.65 Å (105° apart) and 7 Y at 3.13 to 3.25 Å", "Al2": "2 Sn at 2.74 Å (99° apart) and 7 Y (5 at 3.14 and 2 at 3.34 Å)", "Sn": "2 Al at 2.74 Å (99° apart) and 7 Y (4 at 3.14, 1 at 3.21 and 2 at 3.34 Å)"}, "lowest_mixture_of_other_formulas": [{"formula": "YAl", "space_group": "Pbcm", "share_of_atoms": 0.417, "formation_energy_eV_per_atom": -0.479, "structure_is_by_analogy": true}, {"formula": "Y5Sn3", "space_group": "P6_3/mcm", "share_of_atoms": 0.333, "formation_energy_eV_per_atom": -0.866, "structure_is_from": "the Materials Project"}, {"formula": "YAl2", "space_group": "Fd-3m", "share_of_atoms": 0.25, "formation_energy_eV_per_atom": -0.581, "structure_is_from": "the Materials Project"}], "energy_above_that_mixture_meV_per_atom": 43}, "notes_on_the_results": {"notes": ["The magnetic order is undecided, since the lowest states are too close to rank with confidence. DFT often gives a metal weak moments that the real one lacks, so this one's may not be real."]}, "run_times": {"relaxation_and_ground_state": ["The learned potential PET-MAD, first guess at the structure, which DFT may not use (8 atoms): 13 s on 4 vCPUs (AMD EPYC).", "r²SCAN single point, 12 runs (8 atoms): from 9 s (168 k-points, light settings) to 52 s (168 k-points, spin-polarised, light settings) on 4 vCPUs (AMD EPYC), summing to 5.2 min.", "r²SCAN single point, 2 runs (8 atoms, 432 k-points, spin-polarised): 24 to 29 s each on 16 vCPUs (AMD EPYC).", "r²SCAN relaxation, 4 runs (8 atoms): from 10 s (432 k-points, 4 steps) to 35 s (432 k-points, spin-polarised, 4 steps) on 16 vCPUs (AMD EPYC), summing to 95 s.", "r²SCAN single point with band energies (8 atoms, 432 k-points, bands at 207 k-points, spin-polarised): 27 s on 16 vCPUs (AMD EPYC).", "r²SCAN single point with density of states (8 atoms, 147 k-points, 1,176-point k-mesh for the density of states, spin-polarised): 17 s on 16 vCPUs (AMD EPYC).", "r²SCAN+SOC single point with density of states (8 atoms, 147 k-points, 1,176-point k-mesh for the density of states): 34 s on 16 vCPUs (AMD EPYC).", "Together these used 82 vCPU-minutes."]}}